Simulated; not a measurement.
{"fragment": "Ni(CH3N(CH3)CH2C(CH3)O)", "formula": "NiC5H11NO", "face": "Ni(111)", "about": "Part of a network of reactions for the thermal atomic layer deposition of Ni on itself. The slab was cut from the crystal at rev-vdW-DF2's lattice (a = 3.497 Å), and is 6.1 Å thick, with its lowest 50% of atoms held. It's a magnet in rev-vdW-DF2, with up to 0.7 μB on an atom, and the learned potentials that proposed its structures take no spin. In rev-vdW-DF2's tests of this slab with Cl, CO and an adatom, a finer k-mesh than the energies' moved an energy of adsorption by up to 0.01 eV (0.8%), a wider cell (where the site was the same) by 0.007 eV (0.4%), and more held layers by 0.01 eV (0.6%), where the percentages are of those energies' mean size. r²SCAN+rVV10 makes the clean slab a stronger magnet than rev-vdW-DF2 does (0.81 μB an atom against 0.65), and can stand apart on it: counted from CH₄ and H₂, it puts a C atom 0.48 eV higher, against at most 0.13 on the pure metals without spin.", "method": "Plane-wave PAW DFT. rev-vdW-DF2 made the structures and vibrations, from starts that learned potentials proposed, and r²SCAN+rVV10, optB88-vdW and RPBE are single points on those structures. optB88-vdW is close kin to rev-vdW-DF2, so their agreement shows little, and RPBE has no dispersion, so it binds large fragments too weakly. A star marks what is adsorbed. Each fragment is alone in its cell on a clean face, where a film that grows is crowded and rough. Energies are electronic, with no zero-point energy unless they say so. The slab is Ni64, with its lowest 32 atoms held, in a cell of 0.85 nm² by 25 Å, with a dipole correction. Its k-mesh is 2×2 shifted for structures and 3×3 shifted for energies, which are extrapolated from a Gaussian smearing of 0.2 eV. Each energy had a search for lower electronic states. rev-vdW-DF2's also tested for a magnet, and the other methods have spin only where it found one. Free molecules and solids were relaxed in rev-vdW-DF2 too, in cells and meshes of their own, and each method has one cutoff for them and the slab. Atoms count as bonded within 1.22 times the sum of their covalent radii plus 0.1 Å, and hollows of different stacking aren't told apart. Wavenumbers are with the slab held still, so by the reduced mass the stretch of a bond to one of its atoms is too low, by up to about half where that atom is much the lighter.", "search": "The learned potential PET-MAD relaxed 112 starts, which were made by docking it at random sites. It then tried 96 changes to the lowest. Another learned potential relaxed 144 more starts. DFT relaxed 5 of the proposed structures.", "known_errors": ["Against 9 binding energies of H, O and small molecules on Ru, Rh and Ir, derived from measurements, the mean absolute error was 0.33 eV (29% of the mean size) in rev-vdW-DF2, 0.49 (43%) in r²SCAN+rVV10, 0.33 (29%) in optB88-vdW and 0.29 (25%) in RPBE. In rev-vdW-DF2, all of them were too strong. RPBE's error is mostly that of NH₃ and two alkanes, which it binds too weakly or not at all. In rev-vdW-DF2, 7 differences between them of over 0.2 eV (0.61 on average) were 25% off, and 100% had the right sign. So rev-vdW-DF2 missed our pass mark (0.2 eV and 25%, with differences under 50% off and 85% right in sign). Trends between faces are barely tested. No measured case had a halogen, a precursor or a large ligand, or was on Mo or a compound.", "In all 26 whole reactions that were checked against tabulated enthalpies (of metal halides, carbonyls and RuO₄), all four methods put the way from the gaseous precursor to the film too far uphill, by a mean 1.6 to 1.9 eV a molecule (47% to 57% of the mean size). Their spread doesn't show this error, and how it's shared among the steps is unknown.", "A random 75 early fragments were searched again, about three times as hard and from another seed. In rev-vdW-DF2 that found a state over 0.1 eV lower (3% of a mean formation energy) in 6 of them, by at most 0.8 eV. The larger ones among them had had about 50 to 65 starts on PET-MAD, where later ones have 112."], "formation_energy_eV": {"reaction": "Ni(solid) + 5 CH4(g) + H2O(g) + NH3(g) → Ni(CH3N(CH3)CH2C(CH3)O)* + 7 H2(g)", "rev-vdW-DF2": 4.62, "r²SCAN+rVV10": 5.1, "optB88-vdW": 4.37, "RPBE": 6.68, "range": "2.31 eV, 44% of their mean size (0.73 eV without RPBE)", "signs": "agree"}, "in_rev-vdW-DF2": {"bonded": "Ni to 3 Ni", "bonds_to_the_slab_Å": {"Ni1–Ni(s)": [2.34, 2.34, 2.35]}, "own_bonds_Å": {"C2–C6": 1.49, "Ni1–O7": 2.06, "C6–O7": 1.24, "C6–C8": 1.51, "Ni1–N11": 2.08, "C8–N11": 1.48, "N11–C12": 1.48, "N11–C16": 1.48}, "bader_charge_e": 0.37, "bader_charges_e": {"Ni1": 0.36, "C2": -0.02, "C6": 0.88, "O7": -1.1, "C8": 0.27, "N11": -0.94, "C12": 0.29, "C16": 0.3}, "work_function_eV": {"clean": 5.33, "with_it": 3.12}, "d_band_centre_of_the_bonded_atoms_when_clean_eV": -1.46, "moment_of_the_cell_μB": {"clean": 41.45, "with_it": 41.83}, "largest_move_of_a_slab_atom_Å": 0.04, "wavenumbers_cm-1": "40 51 62 81 98 109 120 145 164 182 195 228 255 263 303 339 386 428 451 467 600 805 837 863 960 999 1004 1015 1081 1125 1147 1182 1233 1249 1320 1334 1375 1385 1389 1415 1418 1419 1427 1447 1450 1592 2811 2851 2870 2884 2887 2949 2989 3003 3021 3049 3055", "poses_and_their_eV_above_it_on_the_structures_mesh": [["Ni to 3 Ni", 0.0], ["Ni to 3 Ni; C to 1 Ni; O to 1 Ni", 0.16], ["Ni to 3 Ni; C to 1 Ni; N to 1 Ni", 0.21]], "structure_Å": "Ni1 0.00 0.00 1.85; C2 1.74 -3.17 3.74; H3 1.34 -3.78 4.56; H4 2.80 -2.93 3.89; H5 1.67 -3.78 2.80; C6 0.94 -1.94 3.49; O7 1.45 -0.93 2.98; C8 -0.55 -1.97 3.70; H9 -0.81 -2.38 4.71; H10 -0.96 -2.68 2.95; N11 -1.14 -0.64 3.47; C12 -2.60 -0.76 3.29; H13 -3.08 -1.14 4.21; H14 -2.82 -1.44 2.46; H15 -3.01 0.23 3.04; C16 -0.86 0.28 4.59; H17 -1.33 -0.09 5.52; H18 0.23 0.37 4.74; H19 -1.27 1.26 4.35; Ni(s) -1.27 0.76 0.03; Ni(s) -0.03 -1.41 -0.01; Ni(s) 1.22 0.76 0.01"}, "run_times": ["a search for a fragment's poses with the learned potential PET-MAD (83 atoms): 461 s on 16 vCPUs (AMD EPYC).", "relaxations with a learned potential, and not DFT (83 atoms): 23 s on one shared H100.", "rev-vdW-DF2 relaxation of a slab, 6 runs (64 to 83 atoms): 78 to 1,148 s each on 16 vCPUs (AMD EPYC, Intel Xeon).", "rev-vdW-DF2 single point on a slab, with a search for lower electronic states, 3 runs (64 to 83 atoms): 123 to 475 s each on 16 vCPUs (AMD EPYC, Intel Xeon).", "r²SCAN+rVV10 single point on a slab, with a search for lower electronic states, 2 runs (64 to 83 atoms): 474 to 859 s each on 16 vCPUs (AMD EPYC).", "optB88-vdW single point on a slab, with a search for lower electronic states, 2 runs (64 to 83 atoms): 463 to 751 s each on 16 vCPUs (Intel Xeon).", "RPBE single point on a slab, with a search for lower electronic states, 2 runs (64 to 83 atoms): 135 to 187 s each on 16 vCPUs (AMD EPYC, Intel Xeon).", "rev-vdW-DF2 force constants of an adsorbate by finite differences in the DFT code, 4 runs (83 atoms): 646 to 1,354 s each on 16 vCPUs (AMD EPYC, Intel Xeon)."]}